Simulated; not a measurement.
{"formula": "BaV(PO4)2", "space_group": "C2/m", "property": "a calculation that gave no result", "of": {"calculation": "magnetocrystalline anisotropy", "settings": {"functional": "r2SCAN", "self-consistent": false}}, "method": {"name": "magnetocrystalline anisotropy, for the crystal as relaxed in r²SCAN+U (U = 1 eV on V)", "program": "dft"}, "notes": ["The remaining notes are on the crystal's structure and ground state.", "r²SCAN+U can choose the wrong magnetic order, or give one to a crystal that really has none.", "A U can give moments to a compound with one d electron that really has none, as it does the metal SrVO₃, and VO₂, whose ions really pair."], "structure": {"cell": {"a": 8.104, "b": 5.202, "c": 7.749, "beta": 95.49}, "sites": [["Ba", "2a", 0, 0, 0], ["V", "2c", 0, 0, 0.5], ["P", "4i", 0.3699, 0, 0.7046], ["O", "4i", 0.2246, 0, 0.5596], ["O", "4i", 0.3151, 0, 0.8858], ["O", "8j", 0.0254, 0.257, 0.3192]], "relaxed_in": "r²SCAN+U (U = 1 eV on V)", "starting_structure": "a calculated one, made by putting other elements into a structure from the Materials Project or the Crystallography Open Database and relaxing it with the learned potential PET-OMat"}, "ground_state": {"method": "r²SCAN+U", "program": "dft", "energy_above_hull_meV_per_atom": 0, "magnetic_order": "antiferromagnetic"}, "notes_on_the_results": {"notes": ["The anisotropy is not settled, since second variation couldn't be solved, and self-consistent runs alone aren't made for an order of so low a symmetry. The finest k-mesh has 54 points, with a smearing of 0.05 eV."]}, "run_times": {"this_calculation": ["r²SCAN single point with force-theorem magnetic anisotropy, stopped by an error (24 atoms, 45 k-points, spin-polarised): 45 s on 16 vCPUs (AMD EPYC).", "r²SCAN single point, 2 runs (24 atoms, spin-polarised): 18 s (54 k-points) and 20 s (45 k-points) on 16 vCPUs (AMD EPYC).", "pymatgen, Ewald sums of magnetic dipoles: 1 s on 4 vCPUs (AMD EPYC).", "Together these used 22 vCPU-minutes."]}}